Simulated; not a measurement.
{"title": "The residual resistivity of Al3Sc (L12) with Ag on sites of Al, 5.8 for each 100 of all its sites, which is 8% of its Al sites", "composition, at.%": {"Sc": 25.0, "Al": 69.2, "Ag": 5.8}, "the perfect crystal": "Al3Sc (L12), Pm-3m (221)", "series": ["The residual resistivity of Al3Sc (L12) with Ag on sites of Al", "The residual resistivity of Al3Sc (L12) with defects, about 6 for each 100 of all the crystal's sites", "The residual resistivity of aluminides with Ag on sites of Al, about 6 for each 100 of all the crystal's sites"], "method": "The Kubo–Greenwood formula, summed by our own script on the levels and velocities of plane-wave PAW DFT in VASP 6.6.1, in r²SCAN, PBEsol and LDA, all on structures that PBEsol relaxed at 400 eV on 2×2×2 k-points. Each method has one self-consistent run on each cell, on 8 other inequivalent k-points, at 400 eV, with a Gaussian smearing of 0.1 eV and the PBE PAW datasets Al, Sc_sv and Ag. The runs have no spin, and no moments were tried. A periodic cell conducts perfectly by itself, so each one's conductivity, as a mean over directions, was summed with an added scattering rate η of 0.1 to 0.5 eV (a Lorentzian's half width), and fitted to 1/(ρ + aη) + cη. The result is the cells' mean ρ, and the extrapolation is our own. The atoms are at rest, so it leaves out phonons, as well as grain boundaries, surfaces, spin–orbit coupling and localisation beyond the cell.", "structures found by": "Three supercells of different shapes each had 52 Sc and 156 Al sites. In each, 12 random Al atoms were replaced by Ag. Each cell was shaken and relaxed on the learned potential PET-MAD, and PBEsol then relaxed its atoms and its cell. The disorder is frozen in, and wasn't annealed. We didn't calculate whether the crystal would hold so much, or would hold it in this form, so a real film may instead have other defects, clusters or a second phase.", "our tests": "We compared about 680 of our results with about 3 defects for each 100 sites, in PBEsol, with the dilute limit by another method and program, which they needn't match exactly. In hosts with ample carriers, about 530 defects with no spin gave a median of 0.99 times that limit, with four fifths between 0.78 and 1.22 times, and all between 0.3 and 2.5. Another 70 weak scatterers, whose limit is under 5 µΩ·cm, gave 0.8 to 2.3 times, and 34 that were run with spin 0.2 to 1.9. In semimetals and other hosts with few carriers, 46 gave 0.1 to 3.3 times. That leaves out the cases that we call unresolved and ten whose guests lay in another place, and no larger amount was compared. The functionals share these errors, so their spread is no bound on them.", "lab check": "This method narrowly passed its lab check on crystals. r²SCAN (or PBEsol, for three with moments) was off by a factor of 1.32 on average, where our limit for passing is 1.35, against the measured residual resistivities of 21 crystals with 2 to 26% of vacancies or solutes. It gave 0.6 to 1.3 times the measured value, but 3.5 times for one nitride whose perfect crystal is unstable. It put in the right order all ten pairs that differ only in amount, and whose measured values differ by over 20%. None had interstitials or exchanged atoms, and none was of NiAl, TiN, Ru, Mo, Rh or Ir.", "results": {"r²SCAN": {"the residual resistivity, in µΩ·cm": 34.1, "the same from each cell alone, µΩ·cm": [30.2, 35.4, 36.8], "the same from η of 0.2 to 0.6 eV, µΩ·cm": 38.0, "the same for the perfect crystal, which should give zero, µΩ·cm": 0.2, "states at the Fermi level, per eV and atom": 0.3, "the perfect crystal's states there": 0.29}, "PBEsol": {"the residual resistivity, in µΩ·cm": 33.6, "the same from each cell alone, µΩ·cm": [29.5, 35.2, 36.2], "the same from η of 0.2 to 0.6 eV, µΩ·cm": 37.8, "the same for the perfect crystal, which should give zero, µΩ·cm": 0.3, "states at the Fermi level, per eV and atom": 0.33, "the perfect crystal's states there": 0.31}, "LDA": {"the residual resistivity, in µΩ·cm": 33.5, "the same from each cell alone, µΩ·cm": [29.4, 35.1, 35.9], "the same from η of 0.2 to 0.6 eV, µΩ·cm": 37.7, "the same for the perfect crystal, which should give zero, µΩ·cm": 0.3, "states at the Fermi level, per eV and atom": 0.33, "the perfect crystal's states there": 0.31}}, "the methods' range, as % of their mean": 2, "the resistivity over the number of defects for each 100 of all the sites, µΩ·cm": {"r²SCAN": 5.9, "PBEsol": 5.8, "LDA": 5.8}, "each element's rough share of the states at the Fermi level within the atoms' spheres, in r²SCAN, %": {"Sc": 68, "Al": 25, "Ag": 7}, "the relaxed cells, in PBEsol": {"density, g/cm³": 3.53, "the perfect crystal's density, g/cm³": 3.09, "swelling over the perfect crystal with as many sites, % by volume (unsure by 0.5 points or more)": 0.3, "the largest principal strain of any cell against the perfect crystal, at equal volumes, % (unsure by up to 2 points)": 0.1, "rms move of the atoms from their sites, Å": 0.04, "shortest and typical distance from an atom of the first element to the nearest of the second, Å": {"Ag–Ag": [2.91, 3.31], "Ag–Sc": [2.89, 2.93], "Ag–Al": [2.8, 2.83], "Sc–Sc": [3.91, 4.02], "Sc–Al": [2.8, 2.84], "Al–Al": [2.81, 2.86]}}, "the first cell": {"vectors, Å": [[0.0, 8.154, -12.241], [-0.003, 12.226, 8.157], [16.342, -0.003, -0.002]], "atoms, Å": [["Al", 16.34, 10.18, -10.2], ["Al", 2.04, 8.17, -10.21], ["Al", 2.05, 2.07, -0.01], ["Al", 0.01, 6.08, -2.04], ["Al", 2.03, 6.08, -4.06], ["Al", 16.33, 6.12, 2.04], ["Al", 2.03, 4.07, 2.04], ["Al", 2.03, 6.08, -0.02], ["Al", 16.34, 10.18, -6.13], ["Al", 2.03, 8.14, -6.12], ["Al", 2.04, 10.19, -8.16], ["Al", 0.0, 10.19, -2.04], ["Al", 2.03, 8.14, -2.05], ["Al", 2.05, 10.17, -4.09], ["Al", 16.33, 10.2, 2.06], ["Al", 2.06, 8.15, 2.03], ["Al", 2.03, 10.19, 0.0], ["Al", 16.29, 10.17, 6.08], ["Al", 2.02, 16.31, -6.11], ["Al", 2.03, 10.21, 4.08], ["Al", 16.3, 14.28, -6.09], ["Al", 2.04, 12.23, -6.12], ["Al", 2.03, 14.26, -8.15], ["Al", 0.01, 14.28, -2.06], ["Al", 2.08, 12.24, -2.04], ["Al", 2.07, 14.29, -4.02], ["Al", 16.33, 14.26, 2.02], ["Al", 2.04, 12.23, 2.03], ["Al", 2.07, 14.3, -0.06], ["Al", 0.02, 2.08, -2.03], ["Al", 2.05, 12.24, 6.12], ["Al", 2.05, 14.31, 4.1], ["Al", 0.0, 18.33, -2.04], ["Al", 2.05, 18.35, -4.08], ["Al", 16.33, 6.11, -6.13], ["Al", 2.02, 16.3, 2.02], ["Al", 2.02, 6.08, -8.18], ["Al", 4.1, 10.19, -10.17], ["Al", 6.12, 8.17, -10.17], ["Al", 6.16, 2.07, -0.05], ["Al", 4.08, 6.05, -2.04], ["Al", 6.13, 6.09, -4.07], ["Al", 4.11, 6.15, 2.05], ["Al", 6.13, 4.06, 2.08], ["Al", 6.12, 6.12, 0.0], ["Al", 4.1, 10.17, -6.16], ["Al", 6.13, 8.17, -6.15], ["Al", 4.09, 10.19, -2.05], ["Al", 6.12, 8.15, -2.04], ["Al", 6.13, 10.18, -4.08], ["Al", 4.1, 10.15, 2.05], ["Al", 6.13, 10.15, 0.01], ["Al", 4.09, 10.22, 6.11], ["Al", 6.14, 16.31, -6.14], ["Al", 6.13, 10.16, 4.06], ["Al", 4.09, 14.26, -6.11], ["Al", 6.13, 12.21, -6.16], ["Al", 6.13, 6.14, 4.07], ["Al", 6.1, 12.23, -2.04], ["Al", 6.1, 14.26, -4.07], ["Al", 4.09, 14.25, 2.02], ["Al", 6.13, 12.23, 2.04], ["Al", 6.11, 14.26, -0.02], ["Al", 4.09, 2.1, -2.04], ["Al", 6.16, 12.25, 6.11], ["Al", 6.17, 14.3, 4.13], ["Al", 4.07, 18.3, -2.05], ["Al", 6.08, 16.28, -2.04], ["Al", 6.12, 18.35, -4.08], ["Al", 4.08, 6.13, -6.11], ["Al", 6.16, 4.07, -6.11], ["Al", 6.14, 6.13, -8.16], ["Al", 8.15, 10.19, -10.18], ["Al", 10.22, 8.16, -10.2], ["Al", 10.18, 2.04, 0.0], ["Al", 8.15, 6.07, -2.05], ["Al", 10.16, 4.06, -2.04], ["Al", 10.25, 6.11, -4.11], ["Al", 8.15, 6.16, 2.05], ["Al", 10.23, 4.08, 2.05], ["Al", 10.21, 6.11, -0.01], ["Al", 8.15, 10.18, -6.15], ["Al", 10.25, 8.14, -6.12], ["Al", 10.21, 10.2, -8.16], ["Al", 8.16, 10.18, -2.05], ["Al", 10.21, 8.14, -2.06], ["Al", 10.19, 10.18, -4.09], ["Al", 8.15, 10.14, 2.02], ["Al", 10.22, 8.17, 2.02], ["Al", 10.24, 10.19, 0.01], ["Al", 8.17, 10.21, 6.12], ["Al", 10.23, 16.31, -6.11], ["Al", 10.26, 10.19, 4.06], ["Al", 8.16, 14.26, -6.11], ["Al", 10.21, 12.23, -6.12], ["Al", 10.22, 14.26, -8.15], ["Al", 8.16, 14.26, -2.04], ["Al", 10.19, 12.23, -2.05], ["Al", 10.21, 14.26, -4.08], ["Al", 8.17, 14.26, 2.04], ["Al", 10.24, 12.2, 2.02], ["Al", 10.2, 14.26, -0.02], ["Al", 10.18, 12.24, 6.13], ["Al", 10.17, 14.27, 4.09], ["Al", 8.16, 18.32, -2.03], ["Al", 10.19, 16.29, -2.04], ["Al", 10.2, 18.35, -4.08], ["Al", 8.18, 6.13, -6.14], ["Al", 10.26, 4.09, -6.14], ["Al", 10.26, 6.1, -8.15], ["Al", 12.26, 10.2, -10.21], ["Al", 14.3, 8.15, -10.21], ["Al", 14.3, 2.03, 0.0], ["Al", 12.25, 6.1, -2.07], ["Al", 14.31, 4.07, -2.04], ["Al", 14.26, 6.11, -4.1], ["Al", 12.26, 6.12, 2.04], ["Al", 14.29, 4.08, 2.05], ["Al", 14.3, 6.12, 0.0], ["Al", 12.26, 10.18, -6.13], ["Al", 14.27, 8.13, -6.13], ["Al", 14.3, 10.2, -8.16], ["Al", 12.26, 10.19, -2.02], ["Al", 14.31, 8.14, -2.04], ["Al", 14.31, 10.2, -4.08], ["Al", 14.27, 8.2, 2.07], ["Al", 14.27, 10.19, 0.01], ["Al", 12.3, 10.17, 6.08], ["Al", 12.31, 14.28, -6.07], ["Al", 14.3, 12.24, -6.09], ["Al", 14.3, 6.15, 4.1], ["Al", 12.27, 14.26, -2.1], ["Al", 14.31, 12.24, -2.08], ["Al", 12.25, 14.26, 2.03], ["Al", 14.26, 12.17, 2.06], ["Al", 14.3, 14.25, 0.0], ["Al", 12.26, 2.03, -2.01], ["Al", 14.3, 12.22, 6.09], ["Al", 14.29, 14.25, 4.08], ["Al", 12.26, 18.35, -2.04], ["Al", 14.31, 16.28, -2.09], ["Al", 14.3, 18.31, -4.1], ["Al", 14.24, 4.09, -6.12], ["Al", 14.26, 6.12, -8.15], ["Sc", 16.34, 12.22, 8.15], ["Sc", 16.29, 4.07, -4.13], ["Sc", 16.3, 4.07, 0.04], ["Sc", 16.34, 8.14, -8.16], ["Sc", 16.33, 8.14, -4.09], ["Sc", 16.34, 8.15, 0.0], ["Sc", 0.06, 8.12, 4.05], ["Sc", 16.33, 12.23, -8.16], ["Sc", 0.06, 12.19, -4.08], ["Sc", 16.34, 12.23, -0.01], ["Sc", 0.04, 12.28, 4.08], ["Sc", 0.03, 16.34, -4.09], ["Sc", 16.28, 16.3, 0.03], ["Sc", 4.1, 0.02, 0.0], ["Sc", 4.09, 4.07, -4.17], ["Sc", 4.1, 4.08, 0.09], ["Sc", 4.04, 8.1, -8.17], ["Sc", 4.09, 8.14, -4.08], ["Sc", 4.04, 8.14, -0.05], ["Sc", 4.03, 8.15, 4.13], ["Sc", 4.05, 12.27, -8.16], ["Sc", 4.08, 12.18, -4.13], ["Sc", 4.09, 12.18, 0.04], ["Sc", 4.09, 12.24, 4.07], ["Sc", 4.11, 16.34, -4.16], ["Sc", 4.13, 16.34, 0.08], ["Sc", 8.16, 8.12, -12.19], ["Sc", 8.21, 4.12, -4.16], ["Sc", 8.19, 4.12, 0.08], ["Sc", 8.22, 8.11, -8.17], ["Sc", 8.17, 8.14, -4.09], ["Sc", 8.21, 8.14, -0.05], ["Sc", 8.23, 8.16, 4.12], ["Sc", 8.21, 12.27, -8.17], ["Sc", 8.16, 12.22, -4.09], ["Sc", 8.16, 12.21, 0.0], ["Sc", 8.17, 12.18, 4.02], ["Sc", 8.16, 16.3, -4.08], ["Sc", 8.16, 16.3, 0.0], ["Sc", 12.26, 12.22, 8.15], ["Sc", 12.25, 4.02, -4.04], ["Sc", 12.25, 4.08, -0.01], ["Sc", 12.25, 8.2, -8.21], ["Sc", 12.26, 8.2, -4.04], ["Sc", 12.26, 8.11, -0.05], ["Sc", 12.19, 8.09, 4.08], ["Sc", 12.26, 12.24, -8.15], ["Sc", 12.21, 12.17, -4.08], ["Sc", 12.26, 12.27, -0.06], ["Sc", 12.21, 12.3, 4.12], ["Sc", 12.19, 16.35, -4.05], ["Sc", 12.26, 16.25, -0.06], ["Ag", 2.05, 4.08, -2.04], ["Ag", 2.05, 16.33, -2.02], ["Ag", 6.12, 4.11, -2.04], ["Ag", 6.13, 10.18, -8.15], ["Ag", 6.12, 8.15, 2.04], ["Ag", 4.12, 14.25, -2.04], ["Ag", 8.19, 2.03, -2.04], ["Ag", 12.23, 10.2, 2.01], ["Ag", 14.29, 16.31, -6.13], ["Ag", 14.31, 10.21, 4.06], ["Ag", 14.31, 14.25, -4.06], ["Ag", 12.26, 6.11, -6.13]]}, "run_times": ["relaxations with the learned potential PET-MAD, and not DFT, 4 runs (208 atoms): 23 to 47 s each on 4 vCPUs (AMD EPYC, Intel Xeon).", "PBEsol relaxation, in VASP, 4 runs (208 atoms): 578 to 1,408 s each on 32 vCPUs (AMD EPYC).", "r²SCAN single point with optical matrix elements, in VASP, 6 runs (208 atoms): 1,644 to 4,172 s each on 32 vCPUs (AMD EPYC, Intel Xeon).", "PBEsol single point with optical matrix elements, in VASP, 6 runs (208 atoms): 1,026 to 2,888 s each on 32 vCPUs (AMD EPYC, Intel Xeon).", "LDA single point with optical matrix elements, in VASP, 6 runs (208 atoms): 1,249 to 4,486 s each on 32 vCPUs (AMD EPYC, Intel Xeon)."]}